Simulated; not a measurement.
{"formula": "BaSnF4", "space_group": "P4/nmm", "property": "lattice thermal conductivity", "of": {"temperature_K": 600}, "method": {"name": "the phonons' Boltzmann equation with three-phonon, four-phonon and isotope scattering, and wave-like tunnelling between branches, on forces from r²SCAN+rVV10", "program": "The DFT code, phono3py 4.13 and FourPhonon 1.3, with our own scripts for the force constants", "known_error": "In our tests near 300 K, some in PBEsol, crystals that were too anharmonic for this method or had imaginary modes came out at 0.3 to 4 times the measured value."}, "notes": ["The crystal is taken as perfectly ordered, and any mixing of its elements on one kind of site, as in a solid solution, would usually lower the conductivity, and greatly if their masses differ widely.", "An element's sites are numbered in the order in which the structure lists them.", "Wavevectors q are in the reciprocal axes of the conventional cell.", "The values leave out spin–orbit coupling.", "The remaining notes are on the crystal's structure and ground state.", "The gap of a halide in r²SCAN+rVV10 is typically 25 to 35% too narrow, by our tests."], "caution": "Some of these results are doubtful; see the notes after them.", "values": {"conductivity_W_per_m_K": null}, "structure": {"origin_choice": 2, "cell": {"a": 4.307, "c": 10.822}, "sites": [["Ba", "2c", 0.25, 0.25, 0.1367], ["Sn", "2c", 0.25, 0.25, 0.6199], ["F", "2a", 0.75, 0.25, 0], ["F", "2c", 0.25, 0.25, 0.8116], ["F", "4f", 0.75, 0.25, 0.3186]], "relaxed_in": "r²SCAN+rVV10", "starting_structure": "a calculated one from the Materials Project"}, "ground_state": {"method": "r²SCAN+rVV10", "program": "dft", "energy_above_hull_meV_per_atom": 0, "magnetic_order": "none"}, "notes_on_the_results": {"notes": ["The conductivity isn't settled, since in displacements as large as thermal motion's at 600 K the cubic forces are 32.2% of the harmonic ones, and we trust force constants of the lattice at rest only up to 30%. The fitted force constants give no imaginary phonon.", "Its phonons' widths are on average 23.9% of their frequencies, counting none as over 100%, where we trust this perturbation theory only up to 8%. Without four-phonon scattering, whose calculated rates are unsure once they are so high, the mean width would be 14.3%. Much of the heat would pass by tunnelling between modes, which this method overestimates in a crystal of weakly bound layers, chains or molecules. The solution itself came to 0.95 W/(m K), as a mean over directions. That and the figures below may be far off, and count as no values. In our tests, crystals that were too anharmonic mostly came out at 0.4 to 0.9 times their measured conductivities, but CuI at 4 times. The force constants were fitted to the forces in 76 randomly displaced supercells, with Born charges found by perturbation theory with r²SCAN.", "By direction, the solution came to 1.17 W/(m K) in the plane of a and b, and 0.52 along c. The lowest isn't settled, since much of it is tunnelling between modes, which this method overestimates across weakly bound layers or chains.", "The heat capacity is 2.42 MJ/(m³ K). In displacements as large as classical thermal motion's, the cubic forces are 32% of the harmonic ones. The strongest bonds set that figure, which says little of a loosely held atom. Over all the modes, most of which carry little heat, the phonons' widths are on average 23.9% of their frequencies, and would be 14.3% without four-phonon scattering. Four-phonon collisions make 33% of the scattering of those that carry the heat.", "Half of the heat is carried by phonons below 62 cm⁻¹, and nine tenths below 244, in a spectrum that reaches 460. Half is carried by free paths of over 1.00 nm, in modes that hold 3.9% of the heat capacity. Half is carried by phonons that are faster than 1.9 km/s, and half by those that live longer than 0.46 ps. These medians follow whichever modes still carry the heat, so more scattering can raise them.", "By frequency, in steps of 50 cm⁻¹ from zero, the shares of the heat are 41, 26, 12, 7, 5 and 5%, with 4% above 300. By branch, counted from the lowest at each wavevector, the first 6 carry 13, 16, 18, 5, 4 and 5%, and the other 30 together 40%.", "These are the 8 modes with the largest shares of the heat on this mesh of 845 wavevectors, each with its number of equivalent wavevectors, its frequency, speed and lifetime, and their joint share: branch 3 at q = (0, 0, 1/5), ×2, 15 cm⁻¹, 2.3 km/s, 24 ps, 3.0%; branch 3 at q = (1/13, 0, 1/5), ×8, 28 cm⁻¹, 3.0 km/s, 3.6 ps, 2.6%; branch 3 at q = (1/13, 0, 0), ×4, 25 cm⁻¹, 3.9 km/s, 3.7 ps, 2.5%; branch 2 at q = (1/13, 0, 0), ×4, 11 cm⁻¹, 2.0 km/s, 13 ps, 2.3%; branch 2 at q = (1/13, 0, 1/5), ×8, 15 cm⁻¹, 1.7 km/s, 9.4 ps, 2.1%; branch 1 at q = (1/13, 0, 0), ×4, 10 cm⁻¹, 1.6 km/s, 16 ps, 1.8%; branch 1 at q = (1/13, 0, 1/5), ×8, 15 cm⁻¹, 1.6 km/s, 7.3 ps, 1.5%; branch 2 at q = (0, 0, 1/5), ×2, 11 cm⁻¹, 1.7 km/s, 16 ps, 1.1%. The modes nearest Γ also stand for the longer waves that the mesh misses, so their shares, and those of the lowest frequencies, depend on the mesh. The four-phonon rates are sampled at random, so the lifetime and share of a mode that is scattered mostly that way can be far off.", "It would be 24% higher without four-phonon scattering, the same with one isotope of each element, and the same by relaxation times, which treat every collision as resisting the flow. Tunnelling between modes gives 58% of it, or 0.55 W/(m K), which is left out of the shares of the heat above. Our own correction for the longest sound waves, which phono3py's mesh samples poorly, gives 4% of the conductivity. In grains of 100 nm, whose walls scatter every phonon, it is 0.93 W/(m K), or 98% as much. Of the heat in those grains, tunnelling aside, half is carried below 68 cm⁻¹ and nine tenths below 246, and the lowest three branches carry 43%. Tunnelling isn't calculated again for the mean values without four-phonon scattering, with one isotope of each element and in grains, but is held at 0.55 W/(m K).", "By the fitted force constants, the lowest optical mode at Γ is 50 cm⁻¹, moving the atoms mostly perpendicular to c, with 70% of its kinetic energy on Sn and 29% on F (15% on F3 and 14% on F2); and the lowest mode of the waves that double the cell, at Z, is 21 cm⁻¹, moving the atoms mostly perpendicular to c, with 52% of its kinetic energy on Ba, 29% on Sn and 20% on F. Under 40 cm⁻¹ the fit can be off by tens of cm⁻¹, and can hide a weak instability.", "At 600 K its phonons are strongly damped. Heat then also shifts their frequencies, which is left out, and can change the value by a third or more.", "A separate calculation of its harmonic spectrum, by frozen waves, found no imaginary mode at its own wavevectors."]}, "run_times": {"this_property": ["Drawing of randomly displaced supercells: 1 s on 4 vCPUs (AMD EPYC).", "r²SCAN+rVV10 single point, 24 runs: from 13 s (60 atoms, 2 k-points) to 20 s (36 atoms, 2×2×2 k-mesh) on 4 vCPUs (AMD EPYC), summing to 6.7 min.", "r²SCAN+rVV10 single point, 56 runs: from 8 s (36 atoms, 12 k-points) to 21 s (60 atoms, 6 k-points) on 16 vCPUs, summing to 11 min.", "r²SCAN DFPT permittivity and Born charges with their ground state (12 atoms, 64 k-points, further k-points of its own for the field's response): 11 s on 16 vCPUs (AMD EPYC).", "phono3py and FourPhonon, phonon Boltzmann transport with three-phonon scattering and randomly sampled four-phonon processes, after a fit of force constants to given forces (12 atoms, 845 three-phonon q-points): 3.3 min on 16 vCPUs (AMD EPYC).", "Together these used 4.4 vCPU-hours."]}}